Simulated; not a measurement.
{"formula": "CuGa5Se8", "space_group": "P-42m", "property": "effective masses", "method": {"name": "r²SCAN without spin–orbit coupling or phonons, as the bare bands' conductivity masses, averaged over each edge's carriers at 300 K", "program": "The DFT code and BoltzTraP2 26.3.1"}, "notes": ["A carrier's mass is the harmonic mean over directions.", "The distance to the next band is the least at one k-point, among the states within 0.1 eV of the edge.", "Spin–orbit coupling splits a degenerate valence top, and can make the holes' density-of-states mass lighter.", "The remaining notes are on the crystal's structure and ground state.", "r²SCAN puts Cu's and Ag's filled d levels too high, so such a compound's gap is typically 0.6 to 1.1 eV too narrow, and can close."], "caution": "Some of these results are doubtful; see the notes after them.", "structure": {"cell": {"a": 5.467, "c": 11.195}, "sites": [["Cu", "1a", 0, 0, 0], ["Ga", "1b", 0.5, 0.5, 0.5], ["Ga", "4m", 0, 0.5, 0.2455], ["Se", "4n", 0.2351, 0.2351, 0.3837], ["Se", "4n", 0.2592, 0.2592, 0.8802]], "relaxed_in": "r²SCAN", "starting_structure": "a calculated one from the Materials Project"}, "values": {"electron_mass_mₑ": 0.16, "electron_masses_by_direction_mₑ": {"in the ab plane": 0.16, "along c": 0.18}, "electron_density_of_states_mass_mₑ": 0.16, "effective_density_of_conduction_states_at_300_K_per_cm3": 1.5e+18, "conduction_bottom_at": "Γ", "distance_to_the_next_conduction_band_eV": 0.6, "hole_mass_mₑ": 1.4, "hole_masses_by_direction_mₑ": {"in the ab plane": 0.93, "along c": 16}, "hole_density_of_states_mass_mₑ": 4.2, "effective_density_of_valence_states_at_300_K_per_cm3": 2.2e+20, "valence_top_at": "A", "distance_to_the_next_valence_band_eV": 0.0}, "ground_state": {"method": "r²SCAN", "program": "dft", "energy_above_hull_meV_per_atom": 2, "magnetic_order": "none"}, "notes_on_the_results": {"notes": ["Two bands meet at the valence top.", "The gap of these bands, 0.80 eV, is well under HSE06's with spin–orbit coupling, 1.46, so a light band's mass is probably too light."], "on_the_method": {"known_error": "These bands' gap is far from HSE06's, which our tests don't cover, and a light band's mass can then be off by a factor of two or more."}}, "run_times": {"this_property": ["r²SCAN single point with band energies (14 atoms, 64 k-points, bands at 30 k-points): 31 s on 4 vCPUs (AMD EPYC).", "r²SCAN single point with band energies, 5 runs (14 atoms, 64 k-points): from 37 s to 52 s (both of those: bands at 320 k-points) on 16 vCPUs (AMD EPYC), summing to 3.6 min.", "BoltzTraP2, band interpolation and Boltzmann transport (14 atoms, 5 bands, 507 irreducible k-points): 9 s on 4 vCPUs (Intel Xeon).", "Together these used 61 vCPU-minutes."]}}